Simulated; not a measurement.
{"formula": "TlTaWO6", "space_group": "Ima2", "property": "refractive index and optical absorption", "method": {"name": "r²SCAN by independent particles, moved to HSE06's gap, without excitons, local fields, phonons or spin–orbit coupling", "program": "dft", "known_error": "In our tests on 54 crystals with direct gaps over 1.2 eV, it missed the refractive index measured below the gap by 3% on average, while Abbe numbers were about a quarter too high, and absorption near the edge was often only half the measured."}, "notes": ["If p, d or f levels of Tl and W form a band edge, spin–orbit coupling mixes them, which can brighten a weak or forbidden transition, though not one that parity forbids.", "The onsets share the error of HSE06's gap. In our tests on 35 oxides of early transition metals to which it gave over 4 eV, HSE06's gap was always wider than the measured one, mostly an edge of absorption, by 1.0 eV on average.", "Coordinates of k are in the reciprocal axes of the conventional cell.", "The remaining notes are on the crystal's structure and ground state.", "In a wide-gap oxide of Ti, V, Nb, Ta, Mo or W, the gap in r²SCAN is typically 0 to 15% below the measured edge of absorption, by our tests.", "With spin–orbit coupling a gap in r²SCAN is usually too narrow, so it needn't be nearer the real one than the gap without."], "caution": "Some of these results are doubtful; see the notes after them.", "values": {"refractive_index_at_long_wavelengths": 2.15, "electronic_permittivity": 4.64, "refractive_index_at_589_nm": 2.23, "refractive_index_at_589_nm_by_polarisation": {"along a": 2.27, "along b": 2.23, "along c": 2.18}, "birefringence_at_long_wavelengths": 0.071, "birefringence_at_589_nm": 0.086, "abbe_number": 21, "onset_of_direct_absorption_at_1_per_μm_eV": 4.76, "onset_above_band_gap_eV": 0.08, "onset_of_direct_absorption_at_10_per_μm_eV": 4.88, "direct_absorption_at_589_nm_per_μm": 0, "efficiency_of_an_ideal_solar_cell_0.5_μm_thick_by_direct_absorption_percent": 0.0}, "structure": {"cell": {"a": 7.339, "b": 10.179, "c": 7.562}, "sites": [["Tl", "4b", 0.25, 0.1465, 0], ["Ta", "4a", 0, 0, 0.3906], ["W", "4b", 0.25, 0.7429, 0.1666], ["O", "4b", 0.25, 0.0673, 0.3701], ["O", "4b", 0.25, 0.6809, 0.3839], ["O", "8c", 0.0686, 0.629, 0.696], ["O", "8c", 0.0696, 0.6291, 0.0648]], "relaxed_in": "r²SCAN", "starting_structure": "a calculated one from the Materials Project"}, "ground_state": {"method": "r²SCAN", "program": "dft", "energy_above_hull_meV_per_atom": 0, "magnetic_order": "none"}, "notes_on_the_results": {"notes": ["Every transition is moved up by 0.93 eV, which makes the least direct gap 4.71 eV, as in HSE06. The band gap in HSE06 is 4.68 eV, and without phonons nothing is absorbed between the two.", "The transition across r²SCAN's least direct gap, at a point near k = (0.63, 0.06, 0.01), is weak: its Kane energy 2|p|²/m is 0.17 eV, as a mean over polarisations (0.00 along a, 0.13 along b and 0.37 along c). That is summed over the 2 transitions within about 0.03 eV of the lowest. The first transition at that point whose mean Kane energy is 1 eV or more lies 0.53 eV higher.", "The polarisations' onsets lie close together: their spread, from where one reaches 1 per μm to where all do, is 0.05 eV.", "Up to 12 eV, the mean ε₂, smoothed by 0.1 eV, has a peak of 8.0 at 5.8 eV.", "Spin–orbit coupling, which is left out, narrows the least direct gap by 0.12 eV, and may move the onsets by as much.", "The remaining notes are on the crystal's structure and ground state.", "The crystal's relaxation moved far from the starting structure."]}, "run_times": {"this_property": ["HSE06 single point with band energies (18 atoms, 3×3×3 k-mesh, bands at 10 k-points): 32 s on 16 vCPUs (Intel Xeon).", "r²SCAN single point with independent-particle optics (18 atoms, 4×4×4 k-mesh, 155 bands, k·p interpolation between the k-points): 2.8 min on 4 vCPUs (Intel Xeon).", "r²SCAN single point with independent-particle optics (18 atoms, 4×4×4 k-mesh, 1 k-point for the optics, 53 empty bands): 66 s on 4 vCPUs (Intel Xeon).", "Together these used 24 vCPU-minutes."]}}